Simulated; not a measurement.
{"property": "binding of a point defect to a dislocation", "host": "Si", "host_structure": "diamond-cubic", "dislocation": "Frank partial of interstitial type", "burgers_vector": "1/3⟨111⟩, 3.14 Å long", "line": "⟨110⟩", "fault_plane": "{111}", "form": "5/7 ring, with every atom fourfold (rings as seen along the line)", "defect": "Co in place of Si", "series": ["Substitutes for Si, and its vacancy, at the Frank partial of interstitial type in Si, by defect", "Co in place of Si at the dislocations of Si, by dislocation", "Substitutional Co at the Frank partial of interstitial type in diamond-cubic elements, by host"], "definition": "The defect's energy in the perfect crystal less that at its best place found at the core, each over the same cell without it, so that a positive value means attraction. The defect is defined by the atoms added and removed, and may take any shape. The main value has the Fermi level at the middle of each method's own gap, and on each side the charge that HSE06 makes stable there, among those found. The cores' own bands keep their filling.", "cell": "A periodic cell of 624 atoms, 15.4 Å long along the line, has two straight dislocations of opposite sign, joined by a ribbon of extrinsic stacking fault. Each lies 19 Å from the nearest other, and the cell was strained to cancel its mean stress, except along the line. One dislocation takes the defect.", "method": "Plane-wave PAW DFT in our DFT code, at 0 K, with no vibrations or spin–orbit coupling. Every run has a cutoff of 330 eV (the middle of its fade, and below the program's default for many elements) and Gaussian smearing of 0.01 eV. r²SCAN relaxed the structures, at its own lattice. The values in HSE06 and a dielectric-dependent r²SCAN hybrid (8.5% exact exchange, which is 1/ε∞ in r²SCAN) are single points on those. Each supercell's energy follows our DFT code's search for lower electronic states, magnetic ones included. The reference is a perfect supercell of 576 atoms with the same length along the line. Forces are under 0.02 eV/Å, at the k-point (¼, ¼, ¼). Charged cells have Kumagai and Oba's correction, with r²SCAN's static permittivity (a mean of 11.7), and the two cells are aligned by the potential at the atoms farthest from the cores. A charge counts only where our own test finds its carriers bound to the defect, and not spread through the cell or along a core. A carrier that only a hybrid's own relaxation would trap is missed.", "search": "At the core the learned potential PET-OMat made 66 relaxations, from unlike sites and from random leaps. At each charge of the main search another learned potential relaxed 46 starts. DFT relaxed 17 structures: the lowest of those and some sites picked for their strain or bonding, and at other charges its own lowest and some with a bond opened. The perfect crystal was searched likewise, with 10 in DFT. At the charge −1 at the core, HSE06 was also run on a structure of higher spin (5 Si at 2.21–2.41 Å, 0.4 Å from the core's middle), which in r²SCAN has 2 μB and lies 0.01 eV above the best. Each hybrid that ran at that charge takes the lower of the two, which in HSE06 and the dielectric-dependent r²SCAN hybrid is that structure.", "known_errors": "This kind of calculation missed its small check against measurements. In Si, r²SCAN binds neutral O 44% and neutral B 90% more strongly than measured, and neutral Au 53% more weakly, though measurements average over sites. A weaker check of sites, mostly against images of nitride alloys, passed with 9 of 10: in eight cases in GaN, AlN and diamond (four from one experiment) r²SCAN puts the solute on the observed side of the core, as its size alone would, and in GaN it picks the dislocation that gathers more Al, but not the one that gathers more Mg. Binding energies in other hosts, and the charge levels, are unchecked. In 15 repeats, a cell with 1.8 times the atoms changed r²SCAN's binding by 0.025 eV (3%) on average, and by up to 0.08 eV (20%) for a charged dopant in GaAs. In 5, a longer line changed it by 0.016 eV (1%) on average. In 29 random cases, two searches from different seeds, one twice as wide and neither with exchanges of atoms, gave main values within 0.05 eV in 25. For a vacancy and an interstitial in SiC they differed by 0.6 and 0.7 eV (19 and 66%). In 6 cases the energy at some charge differed by over 0.1 eV, so the other charges and the levels are less sure. On 67 bindings in 14 semiconductors, r²SCAN in VASP differed by 0.024 eV (2%) on average, and at most by 0.18 eV (43%), for Cu in InP. That leaves out five in which VASP ended in another spin state, and those in which it gave no value. In 58 tests of r²SCAN, PBEsol and RPBE on small cells, these settings gave forces within 0.5% of those at 600 eV with the default cores.", "doubts": ["Some of these results are doubtful; see the notes after them."], "charge": {"at_the_core": -1, "in_the_perfect_crystal": -1}, "binding_energy_eV": {"r²SCAN": 1.54, "HSE06": 1.8, "dielectric-dependent r²SCAN hybrid": 1.67}, "agreement": "All find attraction. They span 0.26 eV, or 16% of their mean size.", "by_charge": {"+1": {"r²SCAN at the core": "7 Si at 2.18–2.63 Å, 0.0 μB", "r²SCAN in the perfect crystal": "4 Si at 2.25 Å, 0.0 μB", "binding_eV": {"r²SCAN": 1.5, "HSE06": 1.68}}, "0": {"r²SCAN at the core": "5 Si at 2.16–2.56 Å, 1.0 μB", "r²SCAN in the perfect crystal": "4 Si at 2.25 Å, 1.0 μB", "binding_eV": {"r²SCAN": 1.42, "HSE06": 1.59}}, "−1": {"r²SCAN at the core": "6 Si at 2.19–2.36 Å, 0.0 μB", "r²SCAN in the perfect crystal": "4 Si at 2.25–2.26 Å, 2.0 μB", "binding_eV": {"r²SCAN": 1.54, "HSE06": 1.8}}, "−2": {"r²SCAN at the core": "5 Si at 2.21–2.37 Å, 1.0 μB, but not stable while the clean core is neutral, so the core itself may hold these carriers", "r²SCAN in the perfect crystal": "4 Si at 2.25 Å, 3.0 μB, and metastable, as freeing carriers to a band gains 0.07 eV"}}, "charge_levels": {"about": "Transitions between the charges that count, in eV above the perfect crystal's valence edge, so with no shallow, hydrogen-like ones. HSE06 has only the charges that r²SCAN makes stable, or nearly so, in or near its gap, at the core or in the crystal. The core's are given only within the window in which the clean core stays neutral, as judged by the clean array's bands and by opening a bond to trap two carriers.", "r²SCAN": {"crystal's_gap": 0.77, "in_the_perfect_crystal": {"+1/0": 0.19, "0/−1": 0.49}, "window": [0.16, 0.42], "at_the_core": {"+1/0": 0.27, "0/−1": 0.37}, "binding_eV_with_the_Fermi_level_at_the_window's_ends": [1.5, 1.47]}, "HSE06": {"crystal's_gap": 1.15, "in_the_perfect_crystal": {"+1/0": 0.16, "0/−1": 0.53, "−1/−2": 0.93}, "window": [0.19, 0.8], "at_the_core": {"+1/0": 0.25, "0/−1": 0.33}, "binding_eV_with_the_Fermi_level_at_the_window's_ends": [1.65, 1.8]}}, "by_place": {"about": "r²SCAN's binding at each unlike place that it relaxed, with the charge 0 there and in the perfect crystal. It leaves out 1 where the defect didn't hold that charge or the other dislocation changed, which may be lower.", "columns": ["x from the core's middle (Å)", "y", "the clean site's volume (% over the crystal's)", "nearest atoms", "binding (eV)"], "rows": [[0.2, 0.8, -3.9, "5 Si at 2.16–2.56 Å", 1.42], [-0.5, -0.4, -2.9, "6 Si at 2.22–2.42 Å", 1.37], [0.7, -0.7, -3.9, "7 Si at 2.21–2.63 Å", 1.28], [2.0, 0.8, -11.9, "6 Si at 2.21–2.57 Å", 0.89], [8.2, 10.2, 0.0, "4 Si at 2.23–2.27 Å", 0.09, "between the dislocations"]]}, "structures_in_r²SCAN": {"about": "Of the main states. Atoms are given in Å from the guest, with z along the line, and at the core y normal to {111}. The crystal's nearest neighbours are 2.36 Å apart. A Löwdin charge depends on its basis, and suits only a comparison of the two places.", "clean_core": {"period_ang": 3.85, "in_7.70_ang_of_line": {"rings_of_3_4_5_or_7_atoms": {"5": 4, "7": 6}, "atoms_without_their_four_usual_neighbours": {}}, "shortest_and_longest_bonds_ang": {"Si–Si": [2.26, 2.54]}, "least_and_greatest_bond_angle_deg": [86, 133]}, "at_the_core": {"ang_from_the_core's_middle": 0.7, "side": "away from the extra half-plane (stretched)", "clean_site's_Voronoi_volume_percent_over_the_crystal's": -2.9, "clean_site's_neighbours": {"Si": 4}, "electron's_potential_energy_at_the_clean_site_over_the_far_atoms'_eV": 0.02, "nearest_atoms": "6 Si at 2.19–2.36 Å", "ang_off_its_site": 0.79, "host_atoms_that_moved_over_0.3_bonds": 0, "Lowdin_charge_e": 0.42, "moment_added_to_the_cell_muB": 0.0, "charge_correction_eV": 0.06, "atoms": ["Co 0.00 0.00 0.00", "Si -1.17 -0.76 -1.69", "Si -2.19 0.54 0.26", "Si 1.05 1.37 1.52", "Si 0.83 1.17 -1.82", "Si 1.83 -1.46 -0.07", "Si -0.98 -0.76 2.01", "Si 0.70 0.26 3.53", "Si -2.35 2.97 0.13", "Si -1.28 -3.21 -1.81", "Si 3.34 -1.12 1.71", "Si 3.17 1.10 -2.03", "Si 3.34 1.15 1.75", "Si 3.27 -1.15 -1.91", "Si -1.26 -3.19 2.08", "Si 0.90 3.56 -1.90", "Si 0.54 0.07 -4.11", "Si -0.28 -4.22 0.12"]}, "in_the_perfect_crystal": {"nearest_atoms": "4 Si at 2.25–2.26 Å", "ang_off_its_site": 0.01, "host_atoms_that_moved_over_0.3_bonds": 0, "Lowdin_charge_e": 0.56, "moment_added_to_the_cell_muB": 2.0, "guest's_Hirshfeld_moment_muB": 1.36, "charge_correction_eV": 0.06, "atoms": ["Co 0.00 0.00 0.00", "Si -0.05 2.25 -0.09", "Si -2.14 -0.69 0.08", "Si 1.13 -0.69 -1.82", "Si 1.04 -0.83 1.82", "Si 1.12 -3.07 -1.89", "Si -2.20 -3.07 0.02", "Si 2.17 3.10 -0.03", "Si -1.11 3.10 1.86", "Si 3.28 -0.02 1.90", "Si -3.30 0.01 -1.87", "Si 0.00 -0.02 3.80", "Si 0.02 0.01 -3.80", "Si 1.12 -3.16 1.95", "Si 3.36 0.00 -1.95", "Si -3.37 0.00 1.94", "Si -1.12 3.17 -1.95"]}}, "notes_on_the_results": {"doubts": ["The main value in HSE06 and the dielectric-dependent r²SCAN hybrid is for another structure at the core, which was relaxed with 2 μB, while r²SCAN's has 0."]}, "run_times": ["r²SCAN relaxation of the host alone in the dipole's cell, with a search for lower electronic states, in our DFT code (624 atoms): 403 s on 32 vCPUs (AMD EPYC).", "a search of a defect's sites and shapes, with the learned potential PET-OMat, 2 runs (576 to 624 atoms): 155 to 314 s each on 16 vCPUs (AMD EPYC).", "r²SCAN relaxation of the defect in the dipole's cell, with a search for lower electronic states, in our DFT code, 14 runs (624 atoms): 946 to 3,091 s each on 32 vCPUs (AMD EPYC).", "relaxations with a learned potential, and not DFT, 8 runs (576 to 624 atoms): 4 to 15 s each on one shared H100.", "r²SCAN relaxation of the defect in the dipole's cell, with a search for lower electronic states, in our DFT code, 3 runs (624 atoms): 63 to 76 s each on one H100.", "r²SCAN relaxation of the host after the guest has left, in the dipole's cell, with a search for lower electronic states, in our DFT code, 5 runs (624 atoms): 30 to 32 s each on one H100.", "r²SCAN relaxation of the host after the guest has left, in the dipole's cell, with a search for lower electronic states, in our DFT code (624 atoms): 788 s on 32 vCPUs (AMD EPYC).", "HSE06 single point of the defect in the dipole's cell, with a search for lower electronic states, in our DFT code, 5 runs (624 atoms): 107 to 276 s each on one H100.", "HSE06 single point of the host alone in the dipole's cell, with a search for lower electronic states, in our DFT code (624 atoms): 51 s on one H200.", "r²SCAN relaxation of carriers that the clean core traps, in the dipole's cell, with a search for lower electronic states, in our DFT code, 2 runs (624 atoms): 420 to 443 s each on 32 vCPUs (AMD EPYC).", "dielectric-dependent r²SCAN hybrid single point of the defect in the dipole's cell, with a search for lower electronic states, in our DFT code (624 atoms): 108 s on one H200.", "dielectric-dependent r²SCAN hybrid single point of the host alone in the dipole's cell, with a search for lower electronic states, in our DFT code (624 atoms): 70 s on one H100.", "r²SCAN relaxation of the host alone in the perfect supercell, with a search for lower electronic states, in our DFT code (576 atoms): 321 s on 32 vCPUs (AMD EPYC).", "r²SCAN relaxation of the defect in the perfect supercell, with a search for lower electronic states, in our DFT code, 10 runs (576 atoms): 704 to 1,953 s each on 32 vCPUs (AMD EPYC).", "HSE06 single point of the defect in the perfect supercell, with a search for lower electronic states, in our DFT code, 2 runs (576 atoms): 69 to 101 s each on one H100.", "HSE06 single point of the host alone in the perfect supercell, with a search for lower electronic states, in our DFT code (576 atoms): 47 s on one H100.", "HSE06 single point of the defect in the perfect supercell, with a search for lower electronic states, in our DFT code, 2 runs (576 atoms): 70 to 74 s each on one H200.", "dielectric-dependent r²SCAN hybrid single point of the defect in the perfect supercell, with a search for lower electronic states, in our DFT code (576 atoms): 81 s on one H200.", "dielectric-dependent r²SCAN hybrid single point of the host alone in the perfect supercell, with a search for lower electronic states, in our DFT code (576 atoms): 56 s on one H200.", "dielectric-dependent r²SCAN hybrid single point of the defect in the dipole's cell, with a search for lower electronic states, in our DFT code, 2 runs (624 atoms): 125 to 136 s each on one H100."]}